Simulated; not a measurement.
{"formula": "LuFe4Al8", "space_group": "I4/mmm", "property": "magnetic ground state among collinear orders", "method": {"name": "r²SCAN", "program": "dft", "known_error": "On metals of V to Ni other than oxides and halides in our tests, it told rightly whether a magnet has a net moment or is an antiferromagnet in 82 of 96, made strong magnets' net moments 14% too large on average, and gave moments to 13 of 22 that have no magnetic order. Its competing phases and elements may have used one too. Put on one zero, their energies agreed within 0.13 meV per atom in nine of ten, but about one magnetic run in fifty ended in another state."}, "notes": ["The moments are spins alone, and a site's is that within a sphere whose radius is about 0.4 of its atom's shortest bond.", "A label such as Al1 counts that element's sites, in the structure's order.", "Moments that are too large can reverse the polarisation's sign, as they do in iron.", "In our tests r²SCAN made most magnetic metals' net moments too large, a few by over half. A weak moment can be several times too large, and even a large one may not be real."], "caution": "Some of these results are doubtful; see the notes after them.", "structure": {"cell": {"a": 8.656, "c": 4.982}, "sites": [["Lu", "2a", 0, 0, 0], ["Fe", "8f", 0.25, 0.25, 0.25], ["Al", "8i", 0.3401, 0, 0], ["Al", "8j", 0.2797, 0.5, 0]], "relaxed_in": "r²SCAN", "starting_structure": "a measured one from the Crystallography Open Database"}, "values": {"magnetic_order": "ferromagnetic", "kind_of_order_is_decided_in_this_method": true, "net_moment_μB_per_formula_unit": 6.82, "magnetisation_T": 0.43, "site_moments_μB": {"Lu": -0.11, "Fe": 1.95, "Al1": -0.04, "Al2": -0.05}, "spin_polarisation_at_fermi_level_percent": -45, "list_of_orders": [{"order": "parallel spins", "energy_meV_per_magnetic_atom": 0}, {"order": "spins opposed in none of the Fe–Fe pairs at 2.49 Å, all at 4.33 Å and none at 6.12 Å", "energy_meV_per_magnetic_atom": 5.9}, {"order": "spins opposed in none of the Fe–Fe pairs at 2.49 Å, half at 4.33 Å and half at 6.12 Å", "energy_meV_per_magnetic_atom": 11.2}, {"order": "spins opposed in none of the Fe–Fe pairs at 2.49 Å, half at 4.33 Å and all at 6.12 Å", "energy_meV_per_magnetic_atom": 11.8}, {"order": "spins opposed in all of the Fe–Fe pairs at 2.49 Å, all at 4.33 Å and none at 6.12 Å", "energy_meV_per_magnetic_atom": 283}]}, "measured": ["The measured magnetic order is antiferromagnetic, by magnetic measurements (Andrzejewski et al., Acta Physica Polonica A, 2006).", "A real order can be non-collinear, or repeat over a longer distance than any of the few arrangements that are calculated.", "Measured: ordered moment 1.3 μB (for Fe)."], "ground_state": {"method": "r²SCAN", "program": "dft", "energy_above_hull_meV_per_atom": 0}, "notes_on_the_results": {"notes": ["By their coarse meshes of k-points, the list's energies can be several meV off.", "The polarisation is averaged over about 0.1 eV, and is negative since it favours the minority spin.", "This is the lowest state found from 15 collinear starts. The list's distances and energies, per Fe, are from rougher runs with fewer k-points, on the structure relaxed from parallel spins. With the two compared states relaxed and with the full k-points, the best other state lies 5.0 meV per Fe higher. The list leaves out further states, from +108 up."]}}